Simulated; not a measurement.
{"formula": "CaNb2Rh3", "space_group": "P4/mmm", "property": "electric field gradients and quadrupole couplings", "method": {"name": "r²SCAN", "program": "dft", "known_error": "In our tests on 74 crystals, 83 quadrupole couplings of various elements lay typically 10% from the measured ones, and within 25% four times in five, though small ones can be far off."}, "notes": ["The gradients are for atoms at rest. Vzz is the tensor's principal value of largest size. A coupling is the size of eQVzz/h, for the isotope's tabulated quadrupole moment Q (Stone, IAEA, INDC(NDS)-0833, 2021). A site's number counts its element's sites in the structure's order."], "caution": "Some of these results are doubtful; see the notes after them.", "values": {"sites": {"Ca": {"Vzz_1e21_V_per_m2": -4.35, "asymmetry": 0.0, "isotope": "43Ca", "quadrupole_coupling_size_MHz": 4.29, "highest_NQR_line_MHz": 0.919}, "Nb": {"Vzz_1e21_V_per_m2": 2.01, "asymmetry": 0.0, "Vzz_axis": "along c", "isotope": "93Nb", "quadrupole_coupling_size_MHz": 15.5, "highest_NQR_line_MHz": 2.59}, "Rh1": {"Vzz_1e21_V_per_m2": -3.35, "asymmetry": 0.0}, "Rh2": {"Vzz_1e21_V_per_m2": -4.06, "asymmetry": 0.0}}}, "structure": {"cell": {"a": 3.139, "c": 10.701}, "sites": [["Ca", "1a", 0, 0, 0], ["Nb", "2g", 0, 0, 0.3427], ["Rh", "1d", 0.5, 0.5, 0.5], ["Rh", "2h", 0.5, 0.5, 0.2093]], "relaxed_in": "r²SCAN", "starting_structure": "a calculated one from the Alexandria database"}, "ground_state": {"method": "r²SCAN", "program": "dft", "energy_above_hull_meV_per_atom": 69, "magnetic_order": "none"}, "notes_on_the_results": {"notes": ["By Löwdin's projections, Nb's d orbitals hold 4.13 electrons, and dxy + dx²−y² − (dxz + dyz)/2 − dz² is +0.08, with z along the axis of Vzz. These counts move charge from anions to cations, so they compare only between sites with like neighbours, and to about 0.03 electron. A positive imbalance makes Vzz more positive, but uneven p orbitals, which aren't counted, often outweigh it.", "At Ca, Rh1 and Rh2, a coarser mesh of k-points may change the gradient by up to a quarter, or by 0.04 × 10²¹ V/m² where it is small."]}, "run_times": {"this_property": ["r²SCAN single point with electric field gradients (6 atoms, 3,610 k-points): 12 s on 16 vCPUs (AMD EPYC).", "r²SCAN single point with electric field gradients (6 atoms, 1,734 k-points): 14 s on 4 vCPUs (AMD EPYC).", "r²SCAN single point (6 atoms, 864 k-points): 17 s on 4 vCPUs (AMD EPYC).", "Together these used 5.3 vCPU-minutes."]}}